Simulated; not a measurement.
{"formula": "KYCuSe3", "space_group": "P2_1/m", "property": "relaxed structure and formation energy", "method": {"name": "r²SCAN+rVV10", "program": "dft"}, "notes": ["A learned potential took the relaxation's first steps, and DFT finished it. No distortion of lower symmetry was looked for, except any that an order of spins or orbitals brings, so the crystal may be unstable against one.", "The hull is built from a list of measured and predicted phases of these elements, in the same method. Most of those were relaxed by a learned potential and then loosely by DFT, which in a few left the potential's cell as it was.", "In our tests the cohesive energies of 22 transition metals missed by 0.4 eV per atom on average, and a compound carries its elements' errors in proportion.", "The states at the Fermi level are averaged over about 0.1 eV.", "A label such as Se1 counts that element's sites, in the structure's order.", "The formation energy is relative to bcc K, hcp Y (ferromagnetic in r²SCAN+rVV10, unlike the real metal; the moments lower that metal by about 40 meV per Y atom), fcc Cu and trigonal Se.", "Our list of phases has no other structure of this formula, so none was compared."], "structure": {"cell": {"a": 8.926, "b": 4.038, "c": 9.383, "beta": 107.28}, "sites": [["K", "2e", 0.2027, 0.25, 0.239], ["Y", "2e", 0.6751, 0.25, 0.1436], ["Cu", "2e", 0.083, 0.25, 0.6004], ["Se", "2e", 0.1044, 0.25, 0.8625], ["Se", "2e", 0.5394, 0.25, 0.8292], ["Se", "2e", 0.8054, 0.25, 0.4692]], "relaxed_in": "r²SCAN+rVV10", "before_relaxation": {"source": "a calculated one from the Alexandria database", "space_group": "P2_1/m", "cell": {"a": 9.133, "b": 4.071, "c": 9.669, "beta": 108.89}, "sites": [["K", "2e", 0.204, 0.25, 0.2349], ["Y", "2e", 0.6745, 0.25, 0.1457], ["Cu", "2e", 0.0845, 0.25, 0.6001], ["Se", "2e", 0.1077, 0.25, 0.8584], ["Se", "2e", 0.5392, 0.25, 0.8344], ["Se", "2e", 0.805, 0.25, 0.4683]]}}, "values": {"formation_energy_eV_per_atom": -1.368, "energy_above_hull_meV_per_atom": 69, "cohesive_energy_eV_per_atom": 4.28, "band_gap_eV": 0.0, "states_at_fermi_level_per_eV_per_atom": 0.57, "unenhanced_sommerfeld_coefficient_mJ_per_K2_per_mol_of_atoms": 1.35, "density_g_per_cm3": 4.41, "volume_Å3_per_atom": 26.91, "magnetic_order": "none", "dimensions_of_bonding": 3, "is_polar": false, "nearest_neighbours_Å": {"Cu–Se": 2.41, "Y–Se": 2.83, "K–Se": 3.27}, "neighbours": {"K": "7 Se at 3.27 to 3.42 Å", "Y": "6 Se at 2.83 to 2.93 Å [YSe₆ octahedron, angles 88 to 94°]", "Cu": "4 Se (1 at 2.41, 1 at 2.42 and 2 at 2.43 Å) and 2 Cu at 2.86 Å [CuSe₄ tetrahedron, angles 106 to 113°]", "Se1": "1 Cu at 2.41 Å, 2 Y at 2.83 Å and 3 K (2 at 3.31 and 1 at 3.38 Å)", "Se2": "3 Y (1 at 2.84 and 2 at 2.85 Å) and 2 K at 3.27 Å", "Se3": "3 Cu (1 at 2.42 and 2 at 2.43 Å), 1 Y at 2.93 Å and 2 K at 3.42 Å"}, "shortest_distances_of_other_pairs_Å": {"Y–Cu": 3.38, "K–Cu": 3.85}, "lowest_mixture_of_other_formulas": [{"formula": "KYSe2", "space_group": "R-3m", "share_of_atoms": 0.667, "formation_energy_eV_per_atom": -2.06, "structure_is_by_analogy": true}, {"formula": "CuSe", "space_group": "P-3m1", "share_of_atoms": 0.333, "formation_energy_eV_per_atom": -0.189, "structure_is_from": "our own calculations"}], "energy_above_that_mixture_meV_per_atom": 69}, "notes_on_the_results": {"notes": ["Through its 6 Se, Y shares edges with 4 Y and 2 Cu, and a corner with 1 Cu. Through its 4 Se, Cu shares edges with 2 Y and 2 Cu, and corners with 1 Y and 2 Cu (Cu–Se–Cu 113°). That count leaves out K.", "No lower state came from starting with parallel or opposed spins."], "on_the_method": {"known_error": "On compounds with a large volume per atom in our tests, it missed measured formation enthalpies by 0.06 eV per atom and volumes by 1.7% on average. Its competing phases and elements may have used any of our builds. Put on one zero, their energies agreed within 0.13 meV per atom in nine of ten, but about one magnetic run in fifty ended in another state."}}, "run_times": {"relaxation_and_ground_state": ["The learned potential PET-MAD, first guess at the structure, which DFT may not use (12 atoms): 11 s on 4 vCPUs (Intel Xeon).", "r²SCAN+rVV10 single point (12 atoms, 32 k-points, spin-polarised): 39 s on 4 vCPUs (Intel Xeon).", "r²SCAN+rVV10 single point, 13 runs: from 6 s (12 atoms, 100 k-points, light settings) to 40 s (24 atoms, 60 k-points, spin-polarised, light settings) on 16 vCPUs, summing to 3.6 min.", "r²SCAN+rVV10 relaxation (12 atoms, 120 k-points, 6 steps): 24 s on 16 vCPUs (Intel Xeon).", "r²SCAN+rVV10 single point with band energies (12 atoms, 144 k-points, bands at 216 k-points): 25 s on 16 vCPUs (Intel Xeon).", "Together these used 75 vCPU-minutes."]}}